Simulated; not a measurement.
{"formula": "SrAs2O6", "space_group": "P-31m", "property": "point defect", "of": {"defect": "interstitial As"}, "method": {"name": "HSE06 supercell at one k-point, with the atoms held where r²SCAN left them after a search in PBEsol, and corrected for its size", "program": "VASP 6.6.1, with our DFT code for the band gap and the permittivities, and pydefect 0.10.1 for the correction"}, "notes": ["Charges from +5 to −1 were calculated, in a supercell of 72 atoms whose images lie 9.7 Å apart. There, at one mean-value k-point, away from Γ, VASP relaxed 26 defect structures with PBEsol, and then, with r²SCAN, the best at each charge that the defect held. A relaxation stops, often at its first step in the second functional, once it is predicted to gain under 4 meV more in the first or 8 meV in the second, and that gain is counted. One that runs out of steps may have up to 50 meV left. The size correction (after Kumagai and Oba) uses a static permittivity of 6.9 to 11.0 by axis.", "Each charge's spin was chosen at a k-point that splits degenerate levels, and in PBEsol unless another came close there, so a higher one may be the true one. Only its likeliest places were calculated, so a lower one may have been missed. Only the nearest neighbours are listed, so longer bonds may be left out.", "The remaining notes are on the crystal's structure and ground state.", "The gap in r²SCAN is typically 20 to 30% too narrow, by our tests."], "caution": "Some of these results are doubtful; see the notes after them.", "values": {"host_band_gap_eV": 5.59, "stable_charges": [5, 3, 1, 0, -1], "transition_levels": [{"charges": "+5/+3", "above_valence_band_eV": 1.74, "below_conduction_band_eV": 3.85}, {"charges": "+3/+1", "above_valence_band_eV": 2.71, "below_conduction_band_eV": 2.89}, {"charges": "+1/0", "above_valence_band_eV": 4.21, "below_conduction_band_eV": 1.38}, {"charges": "0/-1", "above_valence_band_eV": 4.68, "below_conduction_band_eV": 0.91}]}, "structure": {"cell": {"a": 4.871, "c": 5.461}, "sites": [["Sr", "1a", 0, 0, 0], ["As", "2d", "1/3", "2/3", 0.5], ["O", "6k", 0.3829, 0, 0.31]], "relaxed_in": "r²SCAN", "starting_structure": "a calculated one from the Materials Project"}, "ground_state": {"method": "r²SCAN", "program": "our DFT code", "energy_above_hull_meV_per_atom": 0, "magnetic_order": "none"}, "notes_on_the_results": {"notes": ["VASP then ran HSE06 on seven of the defect's structures and on the perfect cell, with the atoms held. Those are the states that were stable in r²SCAN or might become so, and the hybrid hasn't tested any other charge. The valence-band top is the perfect cell's highest level, moved by r²SCAN's step from its k-point to the true top, and the gap of 5.6 eV is HSE06's by our DFT code.", "As the Fermi level rises through the gap, the defect's charge goes from +5 to +3, then +1, then 0, then −1. (+5/+3) lies 1.74 eV above the valence-band top and 3.85 eV below the conduction-band bottom. It takes more than one electron at once (negative U), and there the charge +4 lies 0.48 eV higher. (+3/+1) lies 2.71 eV above the valence-band top and 2.89 eV below the conduction-band bottom. It takes more than one electron at once (negative U), and there the charge +2 lies 0.41 eV higher. (+1/0) lies 4.21 eV above the valence-band top and 1.38 eV below the conduction-band bottom. (0/−1) lies 4.68 eV above the valence-band top and 0.91 eV below the conduction-band bottom.", "Counting from the valence-band top, the study from r²SCAN's energies, in the same gap, has (+5/+3) at 1.60 eV; (+3/+1) at 2.70 eV; (+1/0) at 3.97 eV; (0/−1) at 4.81 eV.", "At a charge of +3, it has 3 O at 1.77 to 2.07 Å. At a charge of +1, it has 3 O at 1.93 Å and 1 As at 2.31 Å. At a charge of +5, it has 6 O at 1.85 to 1.88 Å. At a charge of 0, with one unpaired electron and 53% of the atoms' spin on two As and one O, it has 3 O at 1.72 to 1.88 Å, and one O atom has moved 1.4 Å away from it. At a charge of −1, it has 1 O at 1.69 Å, and one O atom has moved 1.5 Å away from it.", "At a charge of +5 the correction for the cell's size is 4.0 eV. It takes the charge as a point, and hasn't been tested here at so high a charge, so what rests on that state is less sure than usual.", "HSE06 often makes so wide a gap too narrow, by a few tenths of an eV or, in the widest, by over 2 eV, so levels may lie further from one edge or both than is given, and one just inside the true gap may be missed.", "Another form of this crystal is 1 meV per atom lower, so this one may be unstable to a distortion that this supercell can't hold."], "on_the_method": {"known_error": "This sort of defect wasn't checked systematically, but donors' levels deeper than 0.1 eV were 0.3 eV from measured ones on average, and anion vacancies' 0.5 eV."}}, "run_times": {"this_property": ["Our DFT code, r²SCAN single point (9 atoms, 96 k-points): 3 s on 4 vCPUs (AMD EPYC 9R45).", "Our DFT code, HSE06 single point with band energies (9 atoms, 4×4×4 k-mesh, bands at 5 k-points): 32 s on 16 vCPUs (Intel Xeon).", "Our DFT code, r²SCAN single point with band energies (9 atoms, 6×6×6 k-mesh, bands at 4 k-points): 6 s on 4 vCPUs (Intel Xeon).", "Our DFT code, r²SCAN DFPT Γ-point phonons, permittivity and Born charges with their ground state (9 atoms, 96 k-points, further k-points of its own for the field's response): 12 s on 16 vCPUs (AMD EPYC).", "pydefect, finite-size charge corrections, 36 runs: 2 to 4 s each on 4 vCPUs, summing to 84 s.", "Its runs, timed or not, include those on the perfect crystal, and the semilocal search for the defect's structures."]}}